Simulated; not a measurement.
{"formula": "LaCoGaN", "space_group": "P4/nmm", "property": "magnetic moments under pressure", "method": {"name": "r²SCAN, from cells of slightly less and more volume with the shape and atoms relaxed, at 0 K", "program": "dft", "known_error": "In our tests of r²SCAN on three strongly magnetic metals, the net moment's fall with pressure was within 12% of the measured one in two of them, but three times too small in YFe₂, and in 29 crystals whose d ln m/d ln V was 1 or more, another meta-GGA found no magnetic order in half, and typically differed by a factor of two in the rest."}, "notes": ["The remaining notes are on the crystal's structure and ground state.", "r²SCAN puts the magnetic metals Cr, Fe and Co too low in energy beside many of their compounds, so this crystal's energy above the hull may be too high."], "caution": "The crystal's structure or ground state is in some doubt; see the notes after the results.", "values": {"log_moment_slope_with_log_volume": 16.4, "hydrostatic_bulk_modulus_GPa": 117}, "structure": {"origin_choice": 2, "cell": {"a": 3.908, "c": 8.47}, "sites": [["La", "2c", 0.25, 0.25, 0.3438], ["Co", "2c", 0.25, 0.25, 0.836], ["Ga", "2a", 0.75, 0.25, 0], ["N", "2c", 0.25, 0.25, 0.6288]], "relaxed_in": "r²SCAN", "starting_structure": "a calculated one from the Alexandria database"}, "ground_state": {"method": "r²SCAN", "program": "dft", "energy_above_hull_meV_per_atom": 69, "magnetic_order": "antiferromagnetic", "kind_of_order_is_decided_in_this_method": false}, "notes_on_the_results": {"notes": ["With 2% less and more volume (steps of 0.02 in ln V), and the shape and atoms relaxed, in the same magnetic order, the pressure changes by +2.45 and −2.21 GPa, which is a bulk modulus of 117 GPa. Each 1% of volume changes a by 0.42% and c by 0.17%.", "The integral of the spin density's size, which is 0.18 μB per atom, changes by −36.17% when squeezed and by +29.43% when stretched, so d ln m/d ln V is 16.40.", "The remaining notes are on the crystal's structure and ground state.", "The magnetic order is undecided, since the lowest states are too close to rank with confidence. Only some starts reach its moments, and DFT often gives such a metal moments that the real one lacks, so this one's may not be real."]}, "run_times": {"this_property": ["r²SCAN relaxation in a fixed cell, 6 runs (8 atoms, 648 k-points, spin-polarised): from 22 s (2 steps) to 71 s (4 steps) on 16 vCPUs (AMD EPYC), summing to 4.6 min."]}}